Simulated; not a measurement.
{"formula": "Ca2NF", "space_group": "Fd-3m", "property": "point defect", "of": {"defect": "Mn on Ca's site"}, "method": {"name": "r²SCAN supercell at one k-point, searched from several starting structures in PBEsol, corrected for its size, and set against HSE06's band edges", "program": "VASP 6.6.1, with our DFT code for the band edges and the permittivity, and pydefect 0.10.1 for the correction", "known_error": "Twenty-nine levels of Ti to Cu, nearly all in tetrahedral semiconductors, were 0.2 eV from measured ones on average, but both in gaps of over 3.5 eV were 0.8 too high; formation energies were 0.5 eV off for Schottky and Frenkel pairs, nearly all in halides, and a like calculation of neutral oxygen vacancies was 0.8 eV off."}, "notes": ["The remaining notes are on the crystal's structure and ground state.", "The gap in r²SCAN is typically 20 to 30% too narrow, by our tests."], "caution": "Some of these results are doubtful; see the notes after them.", "structure": {"origin_choice": 2, "cell": {"a": 9.93}, "sites": [["Ca", "32e", 0.2396, 0.2396, 0.2396], ["N", "16c", 0, 0, 0], ["F", "16d", 0.5, 0.5, 0.5]], "relaxed_in": "r²SCAN", "starting_structure": "a calculated one from the Open Quantum Materials Database"}, "values": {"host_band_gap_eV": 3.0, "stable_charges": [3, 2, 1, 0, -1, -2, -3], "transition_levels": [{"charges": "+3/+2", "above_valence_band_eV": 0.01, "below_conduction_band_eV": 2.99}, {"charges": "+2/+1", "above_valence_band_eV": 1.3, "below_conduction_band_eV": 1.7}, {"charges": "+1/0", "above_valence_band_eV": 1.65, "below_conduction_band_eV": 1.35}, {"charges": "0/-1", "above_valence_band_eV": 1.83, "below_conduction_band_eV": 1.17}, {"charges": "-1/-2", "above_valence_band_eV": 2.45, "below_conduction_band_eV": 0.54}, {"charges": "-2/-3", "above_valence_band_eV": 2.92, "below_conduction_band_eV": 0.07}], "formation_energy_with_fermi_level_at_valence_band_top_eV": {"+3": -2.23, "+2": -2.22, "+1": -0.93, "0": 0.72, "-1": 2.55, "-2": 5.0, "-3": 7.93}, "formation_energy_with_fermi_level_in_mid_gap_eV": 0.57, "growth_for_these_energies": {"favours_the_defect": "most", "chemical_potentials_from_elements_at_0_K_eV": {"Mn": 0.0, "Ca": -0.49}, "in_equilibrium_with": ["elemental Mn", "solid CaF₂ from the Materials Project", "solid Ca₃MnN₃ from the Materials Project"]}, "unpaired_electrons": {"+3": 0, "+2": 3, "+1": null, "0": null, "-1": 4, "-2": 5, "-3": 4}, "capture_of_a_carrier": {"charge_before": 2, "captures": "electron", "zero_phonon_line_eV": 1.7, "relaxation_energy_eV": 0.7, "mean_phonon_energy_meV": 55, "huang_rhys_factor": 12.7, "classical_barrier_to_nonradiative_capture_eV": 0.36, "emission_peak_if_radiative_eV": 1.0, "emission_width_at_300_K_eV": 0.52}}, "ground_state": {"method": "r²SCAN", "program": "our DFT code", "energy_above_hull_meV_per_atom": 0, "magnetic_order": "none"}, "notes_on_the_results": {"notes": ["Charges from +3 to −3 were calculated, in a supercell of 64 atoms whose images lie 9.9 Å apart. There, at one mean-value k-point, away from Γ, VASP relaxed 45 defect structures with PBEsol, and then, with r²SCAN, the best at each charge that the defect held. A relaxation stops, often at its first step in the second functional, once it is predicted to gain under 4 meV more in the first or 8 meV in the second, and that gain is counted. One that runs out of steps may have up to 50 meV left. The size correction (after Kumagai and Oba) uses a static permittivity of 17.0.", "Aligned by the mean electrostatic potential, HSE06's valence-band top lies 0.48 eV below r²SCAN's, and its conduction-band bottom 0.24 eV above r²SCAN's, whose gap is 2.27 eV with the supercell's settings. Unless it is said below, a deep level stays put while those edges move, so its depth changes by that edge's shift.", "At a charge of +3, it has 3 N at 1.69 Å, where Ca had 3 N at 2.38 Å and 3 F at 2.59 Å (of which 3 F are now 3.41 Å away), and lies 0.7 Å off the site. At a charge of +2, with three unpaired electrons and 94% of the atoms' spin on one Mn, it has 3 N at 1.79 Å, where Ca had 3 N at 2.38 Å and 3 F at 2.59 Å (of which 3 F are now 3.34 Å away), and lies 0.7 Å off the site. At a charge of +1, with two unpaired electrons and 94% of the atoms' spin on one Mn, it has 3 N at 1.82 Å, where Ca had 3 N at 2.38 Å and 3 F at 2.59 Å (of which 3 F are now 3.45 Å away), and lies 0.7 Å off the site. At a charge of 0, with five unpaired electrons and 94% of the atoms' spin on one Mn, it has 3 N at 2.07 Å, where Ca had 3 N at 2.38 Å and 3 F at 2.59 Å (of which 3 F are now 3.22 Å away), and lies 0.5 Å off the site. At a charge of −1, with four unpaired electrons and 94% of the atoms' spin on one Mn, it has 3 N at 2.06 to 2.16 Å, where Ca had 3 N at 2.38 Å and 3 F at 2.59 Å (of which 3 F are now 3.28 to 4.17 Å away), and lies 0.5 Å off the site, and one F atom has moved 2.1 Å away from the defect's site.", "At a charge of +2 the defect can capture an electron from the conduction-band bottom, which frees 1.70 eV. The atoms then move, by 1.7 amu^½ Å in mass-weighted distance, and give 0.70 eV to phonons, so the emission peaks at 1.00 eV. Of that relaxation, 0.40 eV is the correction for the cell's size, mostly for the ions' polarisation beyond it. The motion and its forces are only those within the cell. By the forces that set off that motion, the phonons' mean energy is 55 meV, and so the Huang–Rhys factor is 13. That makes the band 0.46 eV wide at half its height in the cold, and 0.52 eV at 300 K. The two states' parabolas cross 0.36 eV up, which is the classical barrier to capture without light. Any error in HSE06's gap passes into these energies. Stiff modes rule the phonons' mean energy, so the Huang–Rhys factor is a lower bound. This isn't the light of a transition within Mn's own d or f shells, which wasn't calculated. In our tests in GaN, this method's emission peaks were 0.15 to 0.9 eV too low.", "At a charge of +3 and −3 at least one starting structure didn't settle, or rearranged the whole cell, and is left out. Where Mn has a partly filled d or f shell, its levels are less sure, since r²SCAN misplaces such a shell. The spin isn't settled, since with four unpaired electrons the charge of +1 lies only about 0.11 eV higher than with two; and with three unpaired electrons the charge of 0 lies only about 0.10 eV higher than with five. That near the valence-band top, and at so high a charge, (+3/+2) may not lie in the gap at all, given the error of the correction for the cell's size. That near the conduction-band bottom, and at so high a charge, (−2/−3) may not lie in the gap at all, given the error of the correction for the cell's size.", "F₂ and N₂ are taken as no richer than at 1000 K and 1 bar, and all else is at 0 K. Elemental Mn is taken as antiferromagnetic, body-centred cubic δ-Mn. That came out below α-Mn, the real form at room temperature, in the collinear magnetic orders that we calculated. With the Fermi level less than 1.11 eV above the valence-band top, or less than 0.49 eV below the conduction-band bottom, its energy is below zero, so it would form until it had pushed the Fermi level back.", "The level (+3/+2) lies inside r²SCAN's own valence band, and would leave the gap if it moved with that edge to HSE06's. The level (−2/−3) lies inside r²SCAN's own conduction band, and would leave the gap if it moved with that edge to HSE06's. By this method, the last hole at a charge of +3 is bound hardly more deeply, if at all, than one that traps itself in the perfect crystal, which gains 0.51 eV with its self-interaction avoided. So it may belong or pass to the host, and that charge may not be stable. The charge 0 is stable by only 0.09 eV, which is within this method's error, so it may not be stable at all. Its structure at a charge of −2 and −3 isn't described here, and may differ by bonds that are broken or made. Only the nearest neighbours are listed, so longer bonds may be left out. HSE06 often makes so wide a gap too narrow, by a few tenths of an eV or, in the widest, by over 2 eV, so levels may lie further from one edge or both than is given, and one just inside the true gap may be missed. The edges' error also passes into the formation energies of charged states, and of those with a shallow or localised carrier.", "Another form of this crystal is 4 meV per atom lower, so this one may be unstable to a distortion that this supercell can't hold."]}, "run_times": {"this_property": ["Our DFT code, r²SCAN single point (16 atoms, 4×4×4 k-mesh): 9 s on 4 vCPUs (AMD EPYC).", "Our DFT code, HSE06 single point (16 atoms, 4×4×4 k-mesh): 20 s on 16 vCPUs (AMD EPYC).", "Our DFT code, r²SCAN single point with band energies (16 atoms, 4×4×4 k-mesh, bands at 4 k-points): 9 s on 4 vCPUs (AMD EPYC).", "Our DFT code, r²SCAN DFPT Γ-point phonons, permittivity and Born charges with their ground state (16 atoms, 4×4×4 k-mesh, further k-points of its own for the field's response): 19 s on 16 vCPUs (AMD EPYC).", "pydefect, finite-size charge corrections, 48 runs: 2 to 3 s each on 4 vCPUs, summing to 1.8 min.", "Its runs, timed or not, include those on the perfect crystal, and any on an element, but not those behind its hull of competing phases."]}}